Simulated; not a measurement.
{"formula": "SnSi2As4", "space_group": "P-42m", "property": "electric field gradients and quadrupole couplings", "method": {"name": "r²SCAN", "program": "dft", "known_error": "In our tests on 74 crystals, 83 quadrupole couplings of various elements lay typically 10% from the measured ones, and within 25% four times in five, though small ones can be far off."}, "notes": ["The gradients are for atoms at rest. Vzz is the tensor's principal value of largest size. A coupling is the size of eQVzz/h, for the isotope's tabulated quadrupole moment Q (Stone, IAEA, INDC(NDS)-0833, 2021).", "Spin–orbit coupling is left out, which can move the gradients at and beside Sn. In our tests it moved some heavy elements' by next to nothing, and Bi's in Bi₂Se₃ by over half."], "caution": "The crystal's structure or ground state is in some doubt; see the notes after the results.", "values": {"sites": {"Sn": {"Vzz_1e21_V_per_m2": -2.72, "asymmetry": 0.0}, "Si": {"Vzz_1e21_V_per_m2": 0.33, "asymmetry": 0.66}, "As": {"Vzz_1e21_V_per_m2": -9.32, "asymmetry": 0.03, "Vzz_axis": "at 62° to its shortest bond (to Si)", "isotope": "75As", "quadrupole_coupling_size_MHz": 70.1, "highest_NQR_line_MHz": 35.0}}}, "structure": {"cell": {"a": 5.406, "c": 5.717}, "sites": [["Sn", "1a", 0, 0, 0], ["Si", "2f", 0.5, 0, 0.5], ["As", "4n", 0.2889, 0.2889, 0.2479]], "relaxed_in": "r²SCAN", "starting_structure": "a calculated one from the Alexandria database"}, "ground_state": {"method": "r²SCAN", "program": "dft", "energy_above_hull_meV_per_atom": 69, "magnetic_order": "none"}, "notes_on_the_results": {"notes": ["Among the atoms of As, Vzz lies along 4 different directions.", "By Löwdin's projections, As's p orbital along the axis of Vzz holds 1.31 electrons, and the two across it 1.10 each on average. These counts move charge from anions to cations, so they compare only between sites with like neighbours, and to about 0.03 electron. In our tests such counts followed large changes of a gradient, but not always those of about 10%.", "The remaining notes are on the crystal's structure and ground state.", "In r²SCAN, a gap as narrow as this crystal's is often half the real one, or less."]}, "run_times": {"this_property": ["r²SCAN single point with electric field gradients (7 atoms, 250 k-points): 9 s on 4 vCPUs (AMD EPYC).", "r²SCAN single point (7 atoms, 250 k-points): 13 s on 4 vCPUs (AMD EPYC).", "Together these used 88 vCPU-seconds."]}}